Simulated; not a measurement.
{"material": "amorphous In₅₅Ge₂₁Sn₁₄W₁₀ oxide", "nominal_atomic_percent": {"Ge": 7.43, "In": 19.47, "O": 64.6, "Sn": 4.96, "W": 3.54}, "how_its_cells_were_made": "The learned potential PET-MAD-S 1.6 cooled 6 melts of about 101 atoms (starting temperature 3000 to 3800 K) at 67 to 83 K/ps, with its pressure corrected to DFT's, to 45% of their starting temperature, and then to 300 K in a few ps. VASP, in r²SCAN+rVV10 without spin, then relaxed each glass's atoms and volume at 0 K. Springs kept the hot anions from pairing. So fast a quench leaves more disorder than a real glass has, and the composition may really crystallise or unmix.", "cell": "Number 1 of 6. One cell's values scatter about the glass's.", "atoms_in_the_cell": {"Ge": 7, "In": 20, "O": 66, "Sn": 5, "W": 4}, "structure": {"method": "A learned potential's quench, last relaxed in r²SCAN+rVV10 by our DFT code.", "cubic_cell_side_angstrom": 11.228, "positions_angstrom": {"Ge": [[7.55, 10.95, 2.76], [4.77, 3.16, 6.21], [0.84, 6.91, 1.07], [7.4, 7.55, 9.35], [10.32, 3.67, 10.31], [3.4, 9.19, 5.75], [5.34, 7.18, 4.11]], "In": [[10.95, 9.23, 9.45], [10.35, 5.36, 5.29], [3.08, 8.92, 9.12], [5.55, 10.07, 11.22], [0.85, 3.8, 2.59], [7.97, 1.3, 9.99], [7.4, 1.23, 6.03], [5.25, 1.39, 3.25], [1.62, 0.39, 3.9], [1.9, 9.95, 0.55], [9.62, 2.14, 3.99], [1.6, 0.46, 7.65], [8.85, 7.9, 3.85], [8.66, 9.04, 0.38], [3.91, 7.0, 1.1], [1.12, 8.58, 3.83], [10.68, 0.65, 1.21], [5.96, 3.92, 0.24], [10.15, 2.12, 7.41], [7.16, 4.7, 4.99]], "O": [[4.93, 7.86, 2.58], [2.87, 5.02, 8.95], [4.96, 9.8, 9.07], [8.76, 5.68, 3.8], [7.52, 10.8, 10.97], [2.93, 9.92, 4.22], [4.88, 2.94, 4.5], [8.37, 9.44, 2.47], [7.72, 2.74, 4.6], [4.67, 7.89, 5.61], [9.87, 2.05, 10.83], [6.89, 7.91, 4.57], [2.45, 3.53, 1.35], [1.57, 10.28, 9.72], [6.66, 8.18, 10.87], [8.83, 0.89, 2.4], [10.18, 10.42, 11.07], [9.46, 0.77, 5.71], [5.99, 11.02, 1.94], [8.13, 2.13, 7.89], [6.11, 4.14, 6.87], [3.28, 3.8, 6.73], [10.56, 3.23, 5.63], [6.76, 0.09, 4.32], [7.33, 4.77, 1.6], [8.58, 9.26, 5.6], [3.86, 0.18, 0.18], [5.5, 5.49, 4.1], [2.13, 6.11, 0.16], [4.85, 10.19, 6.37], [0.54, 5.38, 6.86], [9.04, 8.17, 9.69], [0.81, 3.94, 10.52], [3.65, 8.77, 0.01], [0.22, 1.75, 2.95], [10.73, 7.39, 4.57], [2.01, 7.61, 2.21], [5.41, 1.57, 6.72], [7.01, 10.82, 7.38], [9.78, 3.97, 8.69], [9.53, 4.92, 0.04], [0.26, 10.21, 4.86], [8.52, 5.16, 6.54], [1.83, 1.44, 5.67], [7.26, 3.29, 10.05], [3.51, 0.77, 8.28], [6.74, 7.89, 7.78], [5.9, 1.05, 9.45], [9.83, 3.74, 2.51], [1.5, 1.15, 0.53], [2.41, 9.68, 7.18], [2.16, 7.74, 5.51], [10.79, 8.53, 7.41], [0.29, 8.25, 0.17], [11.19, 5.69, 1.92], [1.67, 7.48, 8.9], [1.21, 4.54, 4.43], [5.05, 2.42, 1.36], [3.54, 2.81, 10.45], [3.2, 1.21, 2.67], [0.9, 2.47, 7.9], [10.73, 11.18, 7.94], [9.0, 7.12, 1.66], [7.26, 5.81, 9.43], [4.37, 5.22, 0.08], [0.87, 10.32, 2.27]], "Sn": [[10.17, 10.15, 6.29], [6.63, 9.11, 6.25], [1.43, 3.44, 6.13], [7.75, 4.29, 8.23], [1.07, 7.25, 7.07]], "W": [[5.17, 0.18, 8.11], [9.03, 5.28, 1.79], [2.62, 4.45, 10.52], [3.19, 1.75, 0.86]]}}, "density": {"method": "The volume that VASP's r²SCAN+rVV10 gave after the learned potential's quench.", "known_error": "It was 4% from the measured density (root mean square) in 45 oxide glasses and dense films.", "g_per_cm3": 6.09}, "thermal_conductivity": {"method": "Calculated by the harmonic theory of Allen and Feldman, in r²SCAN+rVV10 without spin, by our plane-wave PAW DFT code. That relaxed the cell's atoms again at its volume, to 0.003 eV/Å, and found its force constants by perturbation theory, at 500 eV and Γ. They were interpolated to 4×4×4 wavevectors, with the long-ranged forces of the Born charges. A mode's diffusivity sums its couplings to the others by the heat flux, and we gave that sum's delta function a Gaussian's standard deviation of 1 meV, which is four spacings of the lower half of the modes. The modes have Bose–Einstein statistics, and the structure is frozen at every temperature. Anharmonicity, the long free paths of sound waves, any electrons' heat and a film's interfaces are left out.", "known_error": "It usually reads low, and it failed its check on films. For about 55 bulk oxide glasses at room temperature, it gave a median 0.8 of the measured value, and 0.65 to 1.1 for eight in ten. About a quarter of those were measured as diffusivities, which we multiplied by our own heat capacities. For 19 oxide and nitride films the median was 0.8 too, but that range was 0.5 to 1.6, and it predicted the changes between one laboratory's films no better than assuming none. In–Zn and In–Ga–Zn oxides read 0.45 to 0.75, and no oxide of Hf or Zr could be checked. Other temperatures are nearly unchecked, and the cold values can be much lower still, as Si₃N₄'s was at 100 K.", "at_300_k_w_per_m_k": 0.612, "along_x_y_and_z_at_300_k_w_per_m_k": [0.646, 0.627, 0.564], "by_temperature_w_per_m_k": {"100 K": 0.358, "150 K": 0.461, "200 K": 0.53, "250 K": 0.578, "300 K": 0.612, "400 K": 0.655, "500 K": 0.679, "600 K": 0.693}}, "dielectric_response": {"method": "Perturbation theory in r²SCAN+rVV10 by our DFT code, on a shifted 2×2×2 mesh, with the ions' part from the harmonic modes at Γ. One soft mode can dominate that part in a cell.", "known_error": "These weren't themselves checked against measurements. In 356 oxide cells both constants were a median 2% above those of a method in VASP, whose static constant erred by about 25% against measured oxides. That one was 1.6 to 1.8 times too high for five of nine films with much La or Zr, and only 0.4 to 0.6 of the four highest measured constants, those of Nb₂O₅, SrTa₂O₆, LaLuO₃ and a bismuth borate.", "electronic_dielectric_constant": 3.96, "static_dielectric_constant": 13.9, "mean_born_charges_e": {"Ge": 3.53, "In": 3.3, "O": -2.05, "Sn": 3.98, "W": 6.08}}, "run_times": ["r²SCAN+rVV10 relaxation, perturbation theory with a field and Allen–Feldman sums in our DFT code (102 atoms): 744 s on 16 vCPUs (AMD EPYC)."]}